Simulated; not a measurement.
{"formula": "K2NaCuF6", "space_group": "Fm-3m", "property": "relaxed structure and formation energy", "method": {"name": "r²SCAN", "program": "dft", "known_error": "On oxides and halides in our tests, it missed measured formation enthalpies by 0.07 eV per atom and volumes by 1% on average. Its competing phases and elements may have used one too. Put on one zero, their energies agreed within 0.13 meV per atom in nine of ten, but about one magnetic run in fifty ended in another state."}, "notes": ["A learned potential took the relaxation's first steps, and DFT finished it. No distortion of lower symmetry was looked for, except any that an order of spins or orbitals brings, so the crystal may be unstable against one.", "The hull is built from a list of measured and predicted phases of these elements, in the same method. Most of those were relaxed by a learned potential and then loosely by DFT, which in a few left the potential's cell as it was.", "In our tests the cohesive energies of 22 transition metals missed by 0.4 eV per atom on average, and a compound carries its elements' errors in proportion.", "The formation energy is relative to bcc K, bcc Na, fcc Cu and F₂ molecules.", "Our list of phases has no other structure of this formula, so none was compared.", "Its gap is called direct or indirect in the zone of the magnetic cell, which is twice as large as the crystal's primitive cell and folds its bands.", "r²SCAN can choose the wrong magnetic order, or give one to a crystal that really has none."], "caution": "Some of these results are doubtful; see the notes after them.", "structure": {"cell": {"a": 8.187}, "sites": [["K", "8c", 0.25, 0.25, 0.25], ["Na", "4a", 0, 0, 0], ["Cu", "4b", 0.5, 0.5, 0.5], ["F", "24e", 0.2695, 0, 0]], "relaxed_in": "r²SCAN", "before_relaxation": {"source": "a calculated one from the Materials Project", "space_group": "Fm-3m", "cell": {"a": 8.371}, "sites": [["K", "8c", 0.25, 0.25, 0.25], ["Na", "4a", 0, 0, 0], ["Cu", "4b", 0.5, 0.5, 0.5], ["F", "24e", 0.2695, 0, 0]]}}, "values": {"formation_energy_eV_per_atom": -2.603, "energy_above_hull_meV_per_atom": 0, "cohesive_energy_eV_per_atom": 3.8, "band_gap_eV": 2.12, "gap_is_direct": false, "least_direct_gap_eV": 2.17, "density_g_per_cm3": 3.37, "volume_Å3_per_atom": 13.72, "magnetic_order": "antiferromagnetic", "kind_of_order_is_decided_in_this_method": true, "net_moment_μB_per_formula_unit": 0.0, "dimensions_of_bonding": 3, "is_polar": false, "nearest_neighbours_Å": {"Cu–F": 1.89, "Na–F": 2.21, "K–F": 2.9}, "neighbours": {"K": "12 F at 2.90 Å [KF₁₂ cuboctahedron]", "Na": "6 F at 2.21 Å [NaF₆ octahedron]", "Cu": "6 F at 1.89 Å [CuF₆ octahedron]", "F": "1 Cu at 1.89 Å, 1 Na at 2.21 Å and 4 K at 2.90 Å"}, "shortest_distances_of_other_pairs_Å": {"K–Na": 3.54, "K–Cu": 3.54}, "lowest_mixture_of_other_formulas": [{"formula": "K2CuF5", "space_group": "Pnma", "share_of_atoms": 0.8, "formation_energy_eV_per_atom": -2.462, "structure_is_from": "our own calculations"}, {"formula": "NaF", "space_group": "Fm-3m", "share_of_atoms": 0.2, "formation_energy_eV_per_atom": -2.951, "structure_is_from": "the Materials Project"}], "energy_above_that_mixture_meV_per_atom": -43}, "notes_on_the_results": {"notes": ["Through its 6 F, Na shares corners with 6 Cu. Through its 6 F, Cu shares corners with 6 Na. That count leaves out K.", "The relaxed crystal is itself among the listed phases, one from the Materials Project, and the Materials Project or the COD lists a sample in its space group.", "Without a U, the gap in r²SCAN of a compound with moments on an open d shell can be several times too narrow."]}, "run_times": {"relaxation_and_ground_state": ["r²SCAN single point, 7 runs: from 5 s (10 atoms, 4×4×4 k-mesh, light settings) to 11 s (10 atoms, 7×7×7 k-mesh, spin-polarised) on 4 vCPUs (AMD EPYC), summing to 60 s.", "r²SCAN single point (20 atoms, 216 k-points, spin-polarised): 11 s on 16 vCPUs (AMD EPYC).", "r²SCAN relaxation (10 atoms, 4×4×4 k-mesh, spin-polarised, 5 steps): 12 s on 4 vCPUs (AMD EPYC).", "r²SCAN single point with band energies, 3 runs (20 atoms, 216 k-points, spin-polarised): from 12 s (bands at 18 k-points) to 20 s (bands at 66 k-points) on 16 vCPUs (AMD EPYC), summing to 51 s.", "Together these used 21 vCPU-minutes."]}}